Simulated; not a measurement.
{"formula": "USn2F8", "space_group": "C2/m", "property": "refractive index and optical absorption", "method": {"name": "r²SCAN+rVV10 by independent particles, moved to HSE06's gap, without excitons, local fields, phonons or spin–orbit coupling", "program": "dft", "known_error": "We have no test on magnets, and in our tests on 54 other crystals with direct gaps over 1.2 eV, it missed the refractive index measured below the gap by 3% on average."}, "notes": ["Spin–orbit coupling, which is left out, splits a partly filled f shell, and may change the gap and this spectrum markedly.", "The onsets share the error of HSE06's gap. We have no test on such magnets, and in our tests on four magnetic dioxides of actinides HSE06 missed the measured gap by 0.3 eV on average.", "Coordinates of k are in the reciprocal axes of the conventional cell.", "The remaining notes are on the crystal's structure and ground state.", "A partly filled 5f shell has several states in r²SCAN, and a calculation can end in one that is up to 0.1 eV per atom above the lowest, with another gap and another ranking of the magnetic orders. In our tests against measurement, r²SCAN bound uranium's fluorides and chlorides too strongly, by 0.06 to 0.24 eV per atom, and most at its highest valences.", "The ground state's moments on uranium are the spins alone, without the orbital moments that spin–orbit coupling brings. The real moments on uranium, and their order, may be quite different, or they may vanish.", "r²SCAN puts the filled 5f levels of uranium too high and the empty ones too low, so the real gap may be much wider than r²SCAN's, as it was by 1.5 to 2 eV in our tests of three dioxides.", "With spin–orbit coupling a gap in r²SCAN+rVV10 is usually too narrow, so it needn't be nearer the real one than the gap without.", "r²SCAN+rVV10 can choose the wrong magnetic order, or give one to a crystal that really has none."], "caution": "Some of these results are doubtful; see the notes after them.", "values": {"refractive_index_at_long_wavelengths": 1.75, "electronic_permittivity": 3.05, "refractive_index_at_589_nm": 1.77, "refractive_index_at_589_nm_by_polarisation": {"at 4° from c": 1.75, "along b": 1.77, "nearly perpendicular to the bc plane": 1.78}, "birefringence_at_long_wavelengths": 0.025, "birefringence_at_589_nm": 0.029, "abbe_number": 45, "onset_of_direct_absorption_at_1_per_μm_eV": 3.64, "onset_above_band_gap_eV": 0.12, "onset_of_direct_absorption_at_10_per_μm_eV": 6.37, "direct_absorption_at_589_nm_per_μm": 0, "efficiency_of_an_ideal_solar_cell_0.5_μm_thick_by_direct_absorption_percent": 0.5}, "structure": {"cell": {"a": 14.686, "b": 4.063, "c": 5.745, "beta": 113.03}, "sites": [["U", "2a", 0, 0, 0], ["Sn", "4i", 0.3239, 0, 0.3533], ["F", "4i", 0.0983, 0, 0.4226], ["F", "4i", 0.1406, 0, 0.963], ["F", "4i", 0.2883, 0, 0.6773], ["F", "4i", 0.5028, 0, 0.7883]], "relaxed_in": "r²SCAN+rVV10", "starting_structure": "a calculated one from the Alexandria database"}, "ground_state": {"method": "r²SCAN+rVV10", "program": "dft", "energy_above_hull_meV_per_atom": 23, "magnetic_order": "ferromagnetic", "kind_of_order_is_decided_in_this_method": false}, "notes_on_the_results": {"notes": ["Every transition is moved up by 2.37 eV, which makes the least direct gap 3.54 eV, as in HSE06. The band gap in HSE06 is 3.51 eV, and without phonons nothing is absorbed between the two.", "The transition across r²SCAN+rVV10's least direct gap, at the zone-boundary point k = (1, 0, −0.5), is forbidden or nearly so: its Kane energy 2|p|²/m is under 0.01 eV. No transition at that point up to 3.0 eV higher has a mean Kane energy of 1 eV.", "Some polarisation reaches 1 per μm at 3.60 eV, but from 4.62 to 5.44 eV none does, and only at 5.50 eV do they all. The first polarisation lies along b and the last at 3° from c, 90° apart. In between, the strongest absorption falls back to 0.00 per μm, at 4.72 eV.", "Up to 11 eV, the mean ε₂, smoothed by 0.1 eV, has 5 peaks, of which the lowest in energy and the most prominent are 0.11 at 4.5 eV, 5.4 at 8.2 eV, 3.9 at 9.1 eV and 4.8 at 10.3 eV.", "The shift exceeds the gap that it corrects, so the strength of the absorption near the edge is uncertain. Where that absorption is strong, the index is uncertain too, even at long wavelengths. In a magnet one shift for all transitions is crude, and those within an ion's own shell, which colour many such crystals, are missing. Local fields would lower the index and the absorption most for light polarised perpendicular to its chains. With uranium, spin–orbit coupling could lower the edge by anything from almost nothing to about 1.2 eV, and no value from this spectrum is corrected for that. If p, d or f levels of uranium form a band edge, spin–orbit coupling mixes them, which can brighten a weak or forbidden transition, though not one that parity forbids, and can shrink the spread between polarisations. r²SCAN+rVV10 misplaces the f levels of uranium, so the transitions from or to them are unreliable.", "A weaker band lies below the main absorption, and the onset at 1 per μm may be either's.", "The remaining notes are on the crystal's structure and ground state.", "Started from a learned potential's guess instead, DFT relaxes the crystal into another form, with space group P-1 and 14.71 Å³ per atom, which is 8 meV per atom lower, and which the energy above the hull doesn't count.", "The magnetic order is undecided, since the lowest states are too close to rank with confidence."]}, "run_times": {"this_property": ["HSE06 single point with band energies, 2 runs (11 atoms, 48 k-points, bands at 4 k-points, spin-polarised): 2.8 to 2.9 min each on 16 vCPUs (Intel Xeon).", "PBEsol+U single point, 2 runs (11 atoms, 16 k-points, spin-polarised): 10 to 16 s each on 4 vCPUs (Intel Xeon).", "PBEsol+U search for the lowest filling of the orbitals (11 atoms, 16 k-points, spin-polarised, light settings): 39 s on 4 vCPUs (Intel Xeon).", "r²SCAN+rVV10 single point with independent-particle optics, 2 runs (11 atoms, 288 k-points, spin-polarised): 56 s (1 k-point for the optics, 27 empty bands) and 9.0 min (47 empty bands, k·p interpolation between the k-points) on 16 vCPUs (Intel Xeon).", "Together these used 4.2 vCPU-hours."]}}